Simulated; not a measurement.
{"material": "amorphous SiO₂/largely crystalline HfO₂ with an oxide layer of 50% Mo and 50% Ti", "family": "dipole layers between amorphous silica and largely crystalline hafnia", "design": {"dopant": "Mo", "codopant": "Ti", "share": 50}, "added_cations_1e14_per_cm2": {"Mo": 3.63, "Ti": 3.63}, "method": "Learned potentials made this structure. NEP89 quenched the two films, and PET-MAD relaxed them, and then, with every mass set to 25 u, melted the middle of the stack at 5000 K, held it at 3200 K for 4.5 ps, cooled it to 1400 K in 9 ps and then to 100 K, and relaxed it. r²SCAN at 500 eV (PAW, Γ point, dipole correction) then relaxed it for up to 12 steps, towards 0.12 eV/Å. Atoms tagged 0 stayed where the potentials put them, and those tagged 2 moved as one body. The undoped stacks' and crystalline oxides' values were calculated beforehand in the DFT code, with the same PAW files. A threshold shift is the vacuum step of a blank, which is the same stack with a layer of HfO₂, less this stack's.", "check_against_measurements": "This method missed its check: for six elements, differences between mean shifts were 0.32 V off, where 0.25 was allowed and predicting no change gives 0.44. That supports a large change's direction, and not its size. The other quantities are unchecked. No measured shift was compared for Mo. Measured with Ti alone, in other stacks: about +0.25 V for 1 nm of its oxide (Maeng et al., Applied Physics Letters 96, 082905, 2010).", "limits": "There is no silicon channel, gate metal or fixed charge, and the layer was put at the interface by hand. The potentials have no explicit long-range electrostatics. PET-MAD's energies favour large dipoles more than r²SCAN's do, so it probably exaggerates differences between layers. The slab's free faces can set its gap. The melt's height is fixed by an assumed volume for each oxide, which the added thickness mostly repeats.", "note": "This is one small glass. Its step scatters from glass to glass by 0.6 to 1.2 V, depending on the layer, so only the mean of many is a prediction. A state's shares are as the DFT code divides it among the atoms, and another division would give other shares.", "zero_of_the_shifts": "The blank only adds HfO₂ to HfO₂, which should shift nothing, yet its vacuum step lies 0.26 ± 0.05 V from that of the stack with no layer, for an unknown cause. So the zero of these shifts is unsure by about that much, and those from the blank were mostly more negative than the measured ones.", "threshold_shift_of_all_cells_V": {"mean": -0.268, "standard_error": 0.067, "cells": 127, "mean_from_the_stack_with_no_layer": -0.002}, "r2SCAN": {"vacuum_step_hafnia_less_silica_eV": -1.224, "slab_gap_eV": 2.542, "highest_filled_state_shares": {"O": 0.95, "Si": 0.0, "Hf": 0.05, "Ti": 0.0, "Mo": 0.0}, "lowest_empty_state_shares": {"O": 0.34, "Si": 0.0, "Hf": 0.01, "Ti": 0.15, "Mo": 0.49}, "threshold_shift_V": -0.043, "largest_force_left_eV_per_angstrom": 0.088, "dopants": {"Mo": {"effective_coordination_number": 4.27, "oxygen_bond_angstrom": 1.805, "share_of_its_oxygens_on_Si": 0.11, "share_of_its_oxygens_on_Hf": 0.56}, "Ti": {"effective_coordination_number": 4.55, "oxygen_bond_angstrom": 1.872, "share_of_its_oxygens_on_Si": 0.18, "share_of_its_oxygens_on_Hf": 0.53}}, "Si_O_Si_bridges": 44, "oxygens_on_one_Si": 8, "O_O_bonds": 0}, "structure_from_the_learned_potentials": {"cell_angstrom": [10.5, 10.5, 30.0], "elements": "O O Si O O O O O O Si Si O Si Si Si O O O Si O O O Si O O O Si Si O O Si O O O Si O Si O O Si O O O O O Si O Si O Si Si O O Si Si Si O O O O O Si O O O O Si Si O O O O Hf O O Hf Hf O O Hf O O O Hf O O O O O O O O O Hf O O O Hf Hf O O Hf O Hf O O Hf O Hf O Hf O O O Hf O Hf Hf O O O O O Hf Hf O Hf Hf Hf Hf O O O O O O Hf O O O O Hf O O Ti O O O O O O Mo Mo O O O O O Mo Ti O Ti O O O O O O Mo Ti O O", "tags": "0111101110000010111110111110000101101110001000100110001101101110110101012112212111112221121122221122211112222121211112222211211211111122112222221111111111111111111111111111", "positions_angstrom": [[4.499, 5.243, 8.128], [9.783, 2.964, 9.35], [6.201, 6.905, 15.441], [1.19, 7.214, 10.828], [1.625, 9.814, 11.33], [5.368, 9.921, 7.957], [0.954, 8.146, 13.241], [8.829, 0.534, 10.198], [9.631, 8.947, 11.46], [0.792, 3.009, 8.778], [7.914, 2.068, 6.504], [8.447, 5.785, 8.637], [2.76, 0.124, 5.763], [0.438, 2.083, 5.993], [7.712, 6.674, 9.868], [2.792, 8.955, 5.35], [8.829, 8.31, 13.95], [7.93, 8.323, 9.649], [0.665, 8.538, 11.67], [8.266, 6.398, 11.391], [9.917, 7.288, 16.304], [0.823, 3.657, 5.609], [3.234, 9.512, 11.301], [5.97, 1.286, 9.905], [6.979, 9.85, 11.567], [7.778, 2.946, 10.855], [1.183, 2.999, 11.467], [3.788, 9.513, 8.151], [1.086, 4.467, 8.059], [6.609, 2.054, 5.499], [2.963, 7.455, 6.181], [6.106, 6.302, 9.88], [4.731, 3.863, 5.873], [6.015, 1.824, 12.335], [4.849, 5.267, 9.725], [4.02, 1.155, 5.345], [2.058, 5.881, 11.268], [3.926, 9.887, 15.677], [4.261, 0.147, 11.759], [8.201, 5.135, 7.18], [9.337, 1.757, 5.75], [6.716, 5.608, 6.611], [6.598, 6.707, 13.863], [8.079, 3.522, 7.208], [2.84, 0.066, 7.383], [6.01, 0.874, 8.373], [5.31, 3.831, 10.421], [5.057, 2.26, 6.031], [9.622, 5.495, 6.41], [9.124, 2.109, 10.545], [6.212, 2.568, 10.895], [3.342, 8.028, 7.658], [1.396, 0.926, 5.303], [5.08, 5.308, 6.598], [5.492, 9.879, 15.305], [2.474, 7.497, 13.491], [7.493, 1.018, 7.694], [2.14, 2.674, 12.739], [2.435, 5.998, 12.847], [1.676, 6.366, 6.198], [3.436, 5.697, 10.42], [5.781, 0.198, 12.322], [10.245, 2.267, 11.737], [4.261, 6.503, 5.8], [3.569, 9.322, 9.741], [6.197, 8.483, 15.813], [0.707, 5.04, 6.547], [8.319, 9.548, 10.691], [0.707, 1.94, 7.575], [1.77, 2.54, 9.995], [5.08, 1.998, 7.644], [2.766, 7.429, 15.029], [9.072, 4.685, 23.158], [5.931, 10.074, 18.172], [3.296, 4.055, 15.072], [3.82, 2.098, 24.263], [7.32, 2.099, 24.265], [2.001, 2.319, 20.81], [5.569, 6.047, 24.638], [7.569, 0.861, 17.191], [1.908, 10.338, 21.037], [2.164, 7.518, 20.566], [0.101, 7.883, 19.107], [3.187, 6.713, 16.902], [0.316, 8.822, 22.882], [9.073, 3.243, 24.687], [3.82, 8.821, 22.879], [2.386, 8.484, 17.458], [3.756, 2.782, 19.067], [3.824, 6.099, 22.68], [8.163, 0.015, 18.953], [6.128, 0.714, 15.911], [7.314, 8.82, 22.88], [9.065, 9.934, 23.165], [7.318, 6.101, 22.68], [9.066, 0.799, 24.638], [3.216, 5.384, 18.665], [1.816, 9.146, 19.292], [5.568, 9.937, 23.168], [7.324, 3.571, 22.872], [2.069, 3.24, 24.681], [0.26, 1.194, 20.554], [3.89, 9.625, 19.855], [5.658, 3.553, 19.295], [9.075, 5.014, 21.026], [0.32, 6.101, 22.678], [5.573, 4.687, 23.156], [5.569, 0.802, 24.644], [0.317, 7.344, 24.268], [9.098, 10.196, 21.121], [3.818, 7.345, 24.268], [5.55, 7.392, 20.874], [9.064, 8.489, 24.692], [5.349, 4.834, 20.869], [9.115, 3.835, 19.349], [4.549, 7.498, 18.618], [7.353, 6.436, 20.583], [0.318, 2.098, 24.262], [2.068, 6.045, 24.634], [3.822, 3.569, 22.87], [2.068, 0.798, 24.635], [0.316, 0.85, 22.679], [1.428, 5.595, 16.569], [7.425, 1.047, 20.552], [7.315, 7.345, 24.269], [7.333, 5.919, 16.176], [0.325, 6.472, 20.602], [2.068, 9.932, 23.163], [1.959, 3.802, 19.359], [3.82, 6.321, 20.46], [9.327, 4.612, 17.123], [5.626, 3.723, 17.204], [2.135, 4.978, 21.02], [7.386, 8.047, 19.204], [3.826, 0.85, 22.681], [2.068, 8.488, 24.691], [3.605, 1.146, 20.407], [9.025, 2.332, 20.807], [7.316, 0.851, 22.682], [0.32, 3.57, 22.868], [5.565, 8.492, 24.697], [2.072, 4.684, 23.156], [9.069, 6.047, 24.636], [5.571, 3.245, 24.683], [8.299, 6.766, 13.228], [0.296, 5.099, 19.176], [0.53, 3.791, 15.014], [0.879, 9.806, 15.639], [0.28, 2.619, 18.964], [0.123, 10.268, 19.142], [9.407, 5.638, 14.281], [6.934, 4.058, 16.058], [5.552, 8.865, 19.382], [3.436, 8.314, 12.414], [7.32, 4.972, 19.158], [5.545, 1.967, 20.61], [2.251, 1.58, 15.612], [6.298, 3.888, 14.523], [10.244, 5.541, 15.968], [2.415, 10.302, 16.551], [9.056, 7.548, 20.958], [9.14, 8.989, 19.627], [7.364, 2.399, 18.839], [8.753, 10.062, 16.296], [4.865, 6.238, 16.007], [1.056, 4.603, 11.231], [2.519, 0.441, 18.275], [5.75, 9.963, 13.732], [2.065, 3.015, 14.605], [9.817, 8.963, 15.408], [6.077, 9.935, 20.911], [8.05, 2.638, 16.24]]}, "structure_after_r2SCAN": {"cell_angstrom": [10.5, 10.5, 30.0], "elements": "O O Si O O O O O O Si Si O Si Si Si O O O Si O O O Si O O O Si Si O O Si O O O Si O Si O O Si O O O O O Si O Si O Si Si O O Si Si Si O O O O O Si O O O O Si Si O O O O Hf O O Hf Hf O O Hf O O O Hf O O O O O O O O O Hf O O O Hf Hf O O Hf O Hf O O Hf O Hf O Hf O O O Hf O Hf Hf O O O O O Hf Hf O Hf Hf Hf Hf O O O O O O Hf O O O O Hf O O Ti O O O O O O Mo Mo O O O O O Mo Ti O Ti O O O O O O Mo Ti O O", "tags": "0111101110000010111110111110000101101110001000100110001101101110110101012112212111112221121122221122211112222121211112222211211211111122112222221111111111111111111111111111", "positions_angstrom": [[4.499, 5.243, 8.128], [9.787, 2.977, 9.348], [6.274, 6.993, 15.405], [1.226, 7.243, 10.791], [1.646, 9.85, 11.317], [5.368, 9.921, 7.957], [0.974, 8.162, 13.197], [8.862, 0.557, 10.195], [9.658, 8.956, 11.412], [0.792, 3.009, 8.778], [7.914, 2.068, 6.504], [8.447, 5.785, 8.637], [2.76, 0.124, 5.763], [0.438, 2.083, 5.993], [7.726, 6.703, 9.849], [2.792, 8.955, 5.35], [8.884, 8.398, 13.916], [7.941, 8.347, 9.618], [0.693, 8.563, 11.634], [8.303, 6.448, 11.364], [9.996, 7.372, 16.261], [0.823, 3.657, 5.609], [3.254, 9.54, 11.292], [5.993, 1.311, 9.898], [7.005, 9.874, 11.532], [7.806, 2.957, 10.876], [1.212, 3.033, 11.453], [3.788, 9.513, 8.151], [1.086, 4.467, 8.059], [6.609, 2.054, 5.499], [2.963, 7.455, 6.181], [6.122, 6.334, 9.864], [4.731, 3.863, 5.873], [6.03, 1.848, 12.323], [4.875, 5.29, 9.716], [4.02, 1.155, 5.345], [2.086, 5.909, 11.241], [4.015, 9.917, 15.666], [4.285, 0.177, 11.733], [8.201, 5.135, 7.18], [9.337, 1.757, 5.75], [6.716, 5.608, 6.611], [6.673, 6.787, 13.828], [8.079, 3.522, 7.208], [2.84, 0.066, 7.383], [6.01, 0.874, 8.373], [5.349, 3.864, 10.413], [5.057, 2.26, 6.031], [9.622, 5.495, 6.41], [9.149, 2.127, 10.554], [6.237, 2.594, 10.888], [3.342, 8.028, 7.658], [1.396, 0.926, 5.303], [5.08, 5.308, 6.598], [5.574, 9.94, 15.272], [2.49, 7.527, 13.46], [7.493, 1.018, 7.694], [2.19, 2.731, 12.714], [2.455, 6.029, 12.82], [1.676, 6.366, 6.198], [3.473, 5.727, 10.419], [5.809, 0.223, 12.288], [10.279, 2.297, 11.738], [4.261, 6.503, 5.8], [3.578, 9.325, 9.736], [6.315, 8.568, 15.787], [0.707, 5.04, 6.547], [8.344, 9.568, 10.66], [0.707, 1.94, 7.575], [1.784, 2.552, 9.986], [5.08, 1.998, 7.644], [2.769, 7.475, 14.999], [9.118, 4.771, 23.119], [5.969, 10.181, 18.121], [3.35, 4.139, 15.057], [3.867, 2.184, 24.224], [7.367, 2.185, 24.226], [2.045, 2.406, 20.779], [5.616, 6.133, 24.599], [7.612, 0.95, 17.166], [1.958, 10.429, 20.993], [2.222, 7.599, 20.514], [0.149, 7.962, 19.082], [3.24, 6.786, 16.863], [0.363, 8.907, 22.843], [9.119, 3.328, 24.648], [3.866, 8.906, 22.84], [2.413, 8.542, 17.418], [3.799, 2.834, 19.036], [3.87, 6.185, 22.641], [8.206, 0.098, 18.924], [6.219, 0.79, 15.837], [7.361, 8.905, 22.841], [9.111, 10.019, 23.126], [7.364, 6.186, 22.641], [9.112, 0.885, 24.599], [3.303, 5.451, 18.636], [1.865, 9.229, 19.251], [5.614, 10.023, 23.129], [7.371, 3.656, 22.833], [2.116, 3.326, 24.642], [0.304, 1.281, 20.517], [3.942, 9.729, 19.814], [5.688, 3.631, 19.261], [9.12, 5.107, 20.983], [0.367, 6.187, 22.639], [5.619, 4.773, 23.118], [5.615, 0.888, 24.605], [0.363, 7.43, 24.229], [9.142, 10.286, 21.088], [3.865, 7.431, 24.229], [5.588, 7.484, 20.834], [9.111, 8.574, 24.653], [5.406, 4.917, 20.834], [9.16, 3.918, 19.31], [4.61, 7.605, 18.565], [7.391, 6.522, 20.543], [0.365, 2.183, 24.223], [2.114, 6.131, 24.595], [3.869, 3.655, 22.831], [2.115, 0.884, 24.596], [0.363, 0.936, 22.64], [1.495, 5.646, 16.562], [7.467, 1.13, 20.517], [7.361, 7.43, 24.23], [7.382, 6.015, 16.163], [0.372, 6.551, 20.566], [2.114, 10.018, 23.124], [2.012, 3.876, 19.328], [3.873, 6.406, 20.43], [9.375, 4.718, 17.088], [5.655, 3.816, 17.172], [2.186, 5.063, 20.983], [7.426, 8.131, 19.173], [3.872, 0.936, 22.642], [2.114, 8.574, 24.652], [3.658, 1.23, 20.401], [9.067, 2.42, 20.763], [7.362, 0.936, 22.642], [0.367, 3.656, 22.829], [5.612, 8.577, 24.658], [2.118, 4.77, 23.118], [9.115, 6.133, 24.597], [5.617, 3.33, 24.644], [8.37, 6.841, 13.198], [0.347, 5.176, 19.15], [0.594, 3.867, 14.987], [0.937, 9.869, 15.543], [0.329, 2.695, 18.929], [0.168, 10.346, 19.12], [9.482, 5.72, 14.244], [6.993, 4.152, 16.056], [5.604, 8.964, 19.336], [3.459, 8.347, 12.399], [7.368, 5.056, 19.118], [5.594, 2.052, 20.587], [2.329, 1.638, 15.546], [6.368, 3.983, 14.517], [10.318, 5.624, 15.932], [2.472, 10.346, 16.493], [9.098, 7.636, 20.928], [9.187, 9.069, 19.597], [7.392, 2.478, 18.81], [8.831, 10.161, 16.285], [4.915, 6.355, 15.943], [1.08, 4.635, 11.204], [2.537, 0.504, 18.189], [5.787, 9.985, 13.692], [2.129, 3.09, 14.572], [9.862, 9.052, 15.377], [6.123, 10.013, 20.877], [8.107, 2.731, 16.241]]}, "run_times": ["melt and quench of 2 cells with the learned potential PET-MAD, 64 runs (172 atoms): 2,129 to 6,232 s each on 4 vCPUs (AMD EPYC, Intel Xeon).", "r²SCAN relaxation, 128 runs (172 atoms): 163 to 1,168 s each on 16 vCPUs (AMD EPYC, Intel Xeon).", "HSE06 single point, 4 runs (172 atoms): 788 to 1,011 s each on 16 vCPUs (AMD EPYC)."]}